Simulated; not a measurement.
{"film": "amorphous HfO₂", "guest": "Pt", "charge": "0", "method": "Plane-wave PAW DFT in our DFT code, at Γ, in fixed periodic cells with one added atom of the guest. Many starts were proposed by a learned potential, and r²SCAN found every structure here, with a cutoff of 330 eV, coarse grids and a held total spin. Energies are single points at those structures, with a free spin and the program's search for lower electronic states, in r²SCAN, r²SCAN+rVV10 and PBEsol at 570 eV, and in HSE06 and DD-PBE0 at 510 eV. (The cutoffs are smooth, and the program's warnings quote their upper ends, 10% higher.) Another method may prefer another site, spin or path than r²SCAN's. DD-PBE0 is PBE0 with 1/ε∞ of exact exchange, here 0.23. A full shell with a wide gap was tested for a magnetic state only in r²SCAN. There is no spin–orbit coupling, and no thermal or zero-point term. A cell's highest filled and lowest empty Kohn–Sham levels are given where they lie at the guest, shifted for its images, which can put them outside the gap.", "cells": "The film is modelled by 6 periodic cells, with no surface, which were chosen from 12 for a low energy and a wide gap. First the learned potential PET-MAD-S 1.6 quenched them from the melt at a median rate of about 70 K/ps, with springs to keep hot anions from pairing. r²SCAN, in an earlier build of our DFT code, then aged each by keeping whichever of over 100 local disturbances lowered it, and r²SCAN+rVV10 relaxed it to zero stress. This record uses 4 of them.", "check_against_measurements": "This film and charge haven't been checked. In the method's main check, which it missed, singly charged ions' barriers in SiO₂ and As₂Se₃ were about a quarter too low. Six looser comparisons were from 56% too low to 31% too high, and four disputed or doubtful measurements were missed by factors of 2 to 9.", "known_errors": "Cells' barriers scatter by a median 21% of their mean. A missed chain leaves a barrier too high, and a missed site too low. Searched twice as hard from another seed, 11 barriers under 2.8 eV moved by a mean of 7% (37% at worst). Higher ones are usually too high: 11 moved by a mean of 12% (39% at worst), mostly downwards. The RPA, at r²SCAN's structures, differed from 113 full shells' barriers by a mean of 4%, and VASP's r²SCAN from 14 barriers by 1%. In cells four times as large, 9 barriers at charge +1 moved by a mean of 1.4%, and 3 other saddles weren't found again. Real films have rarer and deeper traps, and other defects, than a few small cells do.", "film_alone": {"atoms_in_a_cell": {"Hf": 36, "O": 72}, "density_g_per_cm3": 9.71, "r²SCAN_permittivity_at_Γ_as_a_median_of_three_cells": {"static": 19.0, "optical": 4.43}, "gap_at_Γ_eV": {"r²SCAN": 4.46, "r²SCAN+rVV10": 4.43, "PBEsol": 3.91, "HSE06": 5.57, "DD-PBE0": 6.14}}, "definitions": "A cell's barrier is the highest top on the lowest chain of hops found that takes the guest from its lowest site to a site at least 10 Å away, and counts from the lowest site. The search, in r²SCAN, pulled the guest from the low sites in many directions, ran elastic bands between some of them, converged the saddles that mattered, and relaxed to both sides of each. The other methods were run only at the first site and r²SCAN's one or two highest tops, so they can miss their own highest. It's that atom's own barrier, with no field and no other defect. The charge is the whole cell's, and the barrier has no correction for its images. The film's strain energy is that of its atoms as they stand, with the guest taken away, over the untouched film. Its lasting change compares the last site with the first, each emptied and relaxed. Two of the film's atoms count as bonded up to 0.33 Å over their covalent radii's sum, unless both are Si, Ge, B or P and they share two or more N, O or C neighbours. A bond is listed as broken or made only if their distance also changes by over 0.5 Å, and a metal's contacts with metals, Si or Ge aren't listed.", "this_charge's_mean_energy_over_the_stablest_at_mid-gap_eV": {"r²SCAN": 0.0, "HSE06": 0.0}, "methods_spread_percent_of_r²SCAN's": 12, "methods_agree_on_the_cells'_order": false, "rates": {"about": "log₁₀ of the rate a second of such a move, from each method's mean barrier, with an assumed prefactor of 10¹³ a second, no field, and the film and the charge unchanged. An error of 0.2 eV is 1.5 powers of ten at 400 °C.", "100 °C": {"r²SCAN": -29.3, "r²SCAN+rVV10": -29.4, "PBEsol": -24.7, "HSE06": -29.4, "DD-PBE0": -29.5, "r²SCAN's_slowest_and_fastest_cells": [-32.3, -25.5]}, "400 °C": {"r²SCAN": -10.4, "r²SCAN+rVV10": -10.5, "PBEsol": -7.9, "HSE06": -10.5, "DD-PBE0": -10.6, "r²SCAN's_slowest_and_fastest_cells": [-12.1, -8.3]}}, "by_cell": {"cell 1": {"search": "6 paths that a learned potential proposed, 297 pulls and 21 bands met 128 sites and 42 converged saddles, in 11,074 force calls, of which the last 5,164 gained little or nothing.", "r²SCAN": {"lowest_site": {"film's_bonds_changed": {"broken": {"Hf–O": 6}, "made": {"Hf–O": 6}}, "neighbours_Å": "O 2.04, O 2.05, Hf 2.66, Hf 3.34", "guest's_Bader_charge_e": -0.09, "cell's_moment_μB": 0, "highest_filled_level": {"over_the_film's_valence_edge_eV": 0.89, "share_on_the_guest": 0.58}, "film's_strain_energy_eV": 1.02, "atoms_within_3.6_Å_of_the_guest_xyz": "O -1.16 -0.89 1.42; O 1.06 0.12 -1.75; Hf -0.78 -2.54 0.01; O -1.48 -1.52 -1.69; Hf 0.58 -0.79 2.62; O 2.32 -0.04 1.88; Hf 2.83 -0.72 -0.85; O 1.09 -2.68 -1.02; O -1.87 0.89 -2.29; O -2.65 1.64 0.16; O 0.47 2.91 -1.39; Hf -3.12 -0.34 -0.87; O 0.88 -2.67 1.68; Hf -1.55 2.82 -0.92; Hf -0.42 -0.57 -3.32; O 3.24 1.15 -0.10; O 1.32 2.70 1.87"}, "highest_top": {"distance_from_the_lowest_site_Å": 2.6, "film's_bonds_changed_since_then": {"broken": {"Hf–O": 6}, "made": {"Hf–O": 6}}, "neighbours_Å": "O 2.02, O 2.15, Hf 2.45, Hf 2.48", "guest's_Bader_charge_e": -0.03, "cell's_moment_μB": 0, "highest_filled_level": {"over_the_film's_valence_edge_eV": 1.37, "share_on_the_guest": 0.59}, "lowest_empty_level": {"over_the_film's_valence_edge_eV": 3.98, "share_on_the_guest": 0.33}, "film's_strain_energy_eV": 1.89, "atoms_within_3.6_Å_of_the_guest_xyz": "O 1.09 1.65 -0.39; O -0.56 -0.97 1.84; Hf 0.13 -2.42 0.33; Hf -0.73 2.20 0.88; O -2.32 0.90 0.91; O 2.23 -1.51 -0.54; O 0.23 -2.10 -1.80; Hf 2.87 0.53 -0.36; O -1.22 2.37 -1.41; O 2.50 0.13 1.78; O -1.88 -2.43 -0.91; Hf 1.15 -0.71 3.12; O 1.67 -2.51 1.72; Hf -2.50 -0.48 2.42; Hf 0.83 2.63 -2.20; O -2.98 0.20 -1.91; O 2.53 -0.06 -2.48"}, "hops": [{"top_eV": 1.46, "neighbours_at_the_top_Å": "O 2.10, Hf 2.93, Hf 3.27", "next_site_eV": 0.08, "neighbours_there_Å": "O 2.02, O 2.05, O 2.60, Hf 2.72, Hf 3.04", "guest_moves_Å": 1.6, "film's_largest_move_Å": 2.7, "lesser_sites_passed": 2}, {"top_eV": 3.08, "neighbours_at_the_top_Å": "O 2.02, O 2.15, Hf 2.45, Hf 2.48", "next_site_eV": 0.73, "neighbours_there_Å": "O 1.96, O 2.02, Hf 2.71", "guest_moves_Å": 4.1, "film's_largest_move_Å": 1.2, "lesser_sites_passed": 2}, {"top_eV": 1.81, "neighbours_at_the_top_Å": "O 2.13, O 2.24, O 2.27, O 2.29, Hf 2.60, Hf 2.63, Hf 2.81", "next_site_eV": 0.81, "neighbours_there_Å": "O 1.98, O 2.01, O 2.31, Hf 2.56, Hf 2.68", "guest_moves_Å": 2.4, "film's_largest_move_Å": 1.4, "lesser_sites_passed": 3}, {"top_eV": 1.91, "neighbours_at_the_top_Å": "O 2.03, O 2.34, O 2.39, Hf 2.63, Hf 2.67", "next_site_eV": 0.5, "neighbours_there_Å": "O 1.97, O 2.02, O 2.60", "guest_moves_Å": 2.8, "film's_largest_move_Å": 0.4, "lesser_sites_passed": 2}, {"top_eV": 2.8, "neighbours_at_the_top_Å": "O 1.97, O 2.20, O 2.29, Hf 2.49, Hf 2.55, O 2.60", "next_site_eV": 0.43, "guest_moves_Å": 5.4, "film's_largest_move_Å": 0.6, "lesser_sites_passed": 6}, {"top_eV": 1.63, "neighbours_at_the_top_Å": "O 2.05, O 2.24, O 2.58, O 2.60, Hf 2.69, Hf 2.69", "next_site_eV": 1.47, "neighbours_there_Å": "O 2.03, O 2.04, O 2.56, Hf 2.65", "guest_moves_Å": 1.3, "film's_largest_move_Å": 0.6}], "film's_bonds_changed_at_the_end": {"broken": {"Hf–O": 7}, "made": {"Hf–O": 7}}, "lasting_change_in_the_film_eV": -0.1}}, "cell 2": {"search": "11 paths that a learned potential proposed, 225 pulls and 11 bands met 164 sites and 51 converged saddles, in 10,269 force calls, of which the last 5,178 gained little or nothing.", "r²SCAN": {"lowest_site": {"film's_bonds_changed": {"broken": {"Hf–O": 8}, "made": {"Hf–O": 13}}, "guest's_Bader_charge_e": -0.09, "cell's_moment_μB": 0, "highest_filled_level": {"over_the_film's_valence_edge_eV": 0.6, "share_on_the_guest": 0.47}, "film's_strain_energy_eV": 1.09, "atoms_within_3.6_Å_of_the_guest_xyz": "O -1.75 -0.86 0.34; O 1.77 1.00 -0.19; O -0.15 1.65 -2.03; Hf -0.30 -1.06 2.52; O 0.03 0.91 2.66; Hf 1.88 -2.14 0.12; O 1.80 -1.12 1.92; O 0.08 -0.90 -2.81; Hf -1.32 -2.19 -1.55; Hf 1.71 0.49 -2.46; O -0.82 3.05 0.16; Hf -3.12 0.53 -0.39; O 0.27 -3.13 -0.65; O 2.61 -1.17 -1.59; O -2.36 -0.65 -2.22; Hf 1.25 3.03 -0.48; Hf 2.39 1.11 2.07"}, "highest_top": {"distance_from_the_lowest_site_Å": 4.3, "film's_bonds_changed_since_then": {"broken": {"Hf–O": 5}, "made": {"Hf–O": 2}}, "neighbours_Å": "O 2.02, O 2.17, Hf 2.53, O 2.55, Hf 2.73", "guest's_Bader_charge_e": -0.03, "cell's_moment_μB": 0, "highest_filled_level": {"over_the_film's_valence_edge_eV": 1.23, "share_on_the_guest": 0.59}, "film's_strain_energy_eV": 2.11, "atoms_within_3.6_Å_of_the_guest_xyz": "O 1.75 -0.54 -0.84; O -0.84 1.92 0.56; Hf 1.88 1.69 -0.16; O -2.27 -0.42 1.10; O 0.53 1.70 -2.00; O -0.62 -2.62 0.19; O -1.61 -0.58 -2.09; Hf -0.67 -1.73 2.00; O -0.22 0.09 2.77; Hf 0.92 -0.44 -2.83; Hf 1.69 -2.49 -0.25; Hf -3.08 -0.22 -0.76; Hf -1.17 2.82 -1.18; O 1.25 -2.45 1.82; Hf -0.71 2.11 2.48; O 1.27 2.68 1.94"}, "hops": [{"top_eV": 1.51, "neighbours_at_the_top_Å": "O 2.02, O 2.32, O 2.41, O 2.45, Hf 2.60", "next_site_eV": 0.4, "neighbours_there_Å": "O 2.00, O 2.13, O 2.56, Hf 2.70", "guest_moves_Å": 1.1, "film's_largest_move_Å": 1.5}, {"top_eV": 2.38, "neighbours_at_the_top_Å": "O 1.95, O 2.13, O 2.43, Hf 2.61", "next_site_eV": 1.48, "neighbours_there_Å": "O 2.01, O 2.03, O 2.46, Hf 2.49", "guest_moves_Å": 2.1, "film's_largest_move_Å": 1.2, "lesser_sites_passed": 1}, {"top_eV": 3.36, "neighbours_at_the_top_Å": "O 2.02, O 2.17, Hf 2.53, O 2.55, Hf 2.73", "next_site_eV": 0.73, "neighbours_there_Å": "O 2.02, O 2.03, Hf 2.76", "guest_moves_Å": 4.1, "film's_largest_move_Å": 1.1, "lesser_sites_passed": 5}, {"top_eV": 3.06, "top_is": "the highest point of a pull or a band, as no saddle converged", "neighbours_at_the_top_Å": "O 2.05, O 2.21, O 2.31, O 2.59, Hf 2.75", "next_site_eV": 1.4, "neighbours_there_Å": "O 2.01, O 2.02, Hf 2.74", "guest_moves_Å": 0.1, "film's_largest_move_Å": 0.9}, {"top_eV": 2.55, "neighbours_at_the_top_Å": "O 2.04, O 2.42, O 2.54, Hf 2.66, Hf 2.69", "next_site_eV": 0.59, "neighbours_there_Å": "O 1.97, O 2.04, O 2.44, Hf 2.63", "guest_moves_Å": 3.2, "film's_largest_move_Å": 0.5, "lesser_sites_passed": 1}, {"top_eV": 2.95, "neighbours_at_the_top_Å": "O 1.99, O 2.19, O 2.23, Hf 2.48, Hf 2.68", "next_site_eV": 2.58, "neighbours_there_Å": "O 2.07, O 2.16, O 2.37, O 2.48, Hf 2.51, Hf 2.58", "guest_moves_Å": 2.8, "film's_largest_move_Å": 1.2, "lesser_sites_passed": 2}], "film's_bonds_changed_at_the_end": {"broken": {"Hf–O": 4}, "made": {"Hf–O": 1}}, "lasting_change_in_the_film_eV": 0.36}}, "cell 3": {"search": "9 paths that a learned potential proposed, 289 pulls and 20 bands met 122 sites and 38 converged saddles, in 9,121 force calls, of which the last 4,988 gained little or nothing.", "r²SCAN": {"lowest_site": {"film's_bonds_changed": "none", "neighbours_Å": "O 2.05, O 2.12, Hf 2.69, Hf 3.17", "guest's_Bader_charge_e": -0.05, "cell's_moment_μB": 0, "highest_filled_level": {"over_the_film's_valence_edge_eV": 1.07, "share_on_the_guest": 0.61}, "film's_strain_energy_eV": 1.55, "atoms_within_3.6_Å_of_the_guest_xyz": "O 1.05 0.70 -1.61; O -1.09 -0.84 1.62; Hf -2.09 1.28 -1.11; O 1.33 -2.12 1.17; O -2.21 -0.79 -1.55; Hf 1.38 2.54 -0.93; Hf -2.61 -1.57 0.38; Hf -0.76 -2.03 -2.31; O -0.64 2.80 -1.43; O -1.33 -2.94 -0.43; O -3.23 0.46 0.35; O -0.84 1.51 2.84; O 1.04 3.07 1.06; O 3.03 1.76 0.14"}, "highest_top": {"distance_from_the_lowest_site_Å": 2.9, "film's_bonds_changed_since_then": "none", "neighbours_Å": "O 2.04, O 2.09, O 2.44, O 2.59, Hf 2.62", "guest's_Bader_charge_e": -0.08, "cell's_moment_μB": 0, "highest_filled_level": {"over_the_film's_valence_edge_eV": 1.48, "share_on_the_guest": 0.56}, "film's_strain_energy_eV": 1.81, "atoms_within_3.6_Å_of_the_guest_xyz": "O -1.78 0.94 -0.32; O 1.72 0.28 1.16; O 1.48 -1.91 -0.36; O -1.65 -1.19 1.60; Hf -0.41 -2.53 0.53; O 1.17 1.70 -1.65; Hf 2.59 0.01 -0.72; Hf -1.78 0.96 1.84; O -0.20 2.31 1.54; Hf -0.32 2.76 -0.80; O -1.72 -2.23 -1.06; Hf -2.54 -0.41 -1.67; Hf 1.89 2.12 1.86; O 2.18 -0.38 -2.70; O -1.50 0.97 -3.06"}, "hops": [{"top_eV": 3.22, "neighbours_at_the_top_Å": "O 2.04, O 2.09, O 2.44, O 2.59, Hf 2.62", "next_site_eV": 2.48, "neighbours_there_Å": "O 2.02, O 2.08, Hf 2.56, O 2.56, O 2.57, Hf 2.67", "guest_moves_Å": 3.4, "film's_largest_move_Å": 0.8, "lesser_sites_passed": 2}, {"top_eV": 3.02, "neighbours_at_the_top_Å": "O 2.20, O 2.25, O 2.42, O 2.51, Hf 2.59, Hf 2.63, Hf 2.74, Hf 2.93", "next_site_eV": 1.15, "neighbours_there_Å": "O 1.99, O 2.04, Hf 2.64, Hf 2.70", "guest_moves_Å": 2.2, "film's_largest_move_Å": 0.5}, {"top_eV": 1.9, "neighbours_at_the_top_Å": "O 2.12, O 2.29, O 2.58, Hf 2.62, Hf 2.72", "next_site_eV": 0.59, "neighbours_there_Å": "O 2.02, O 2.06", "guest_moves_Å": 2.2, "film's_largest_move_Å": 0.4, "lesser_sites_passed": 1}, {"top_eV": 1.32, "top_is": "the highest point of a pull or a band, as no saddle converged", "neighbours_at_the_top_Å": "O 2.06, O 2.12, O 2.49, Hf 2.80, Hf 3.16", "next_site_eV": 0.69, "neighbours_there_Å": "O 1.98, O 2.06, O 2.59, Hf 2.83, Hf 3.08", "guest_moves_Å": 1.0, "film's_largest_move_Å": 0.5}, {"top_eV": 3.02, "neighbours_at_the_top_Å": "O 2.02, O 2.37, Hf 2.50, Hf 2.67, Hf 2.94", "next_site_eV": 1.57, "neighbours_there_Å": "O 1.97, O 2.02, Hf 2.58, Hf 2.97", "guest_moves_Å": 3.8, "film's_largest_move_Å": 1.3, "lesser_sites_passed": 2}, {"top_eV": 2.52, "neighbours_at_the_top_Å": "O 1.98, O 2.20, O 2.28, Hf 2.67", "next_site_eV": 0.89, "neighbours_there_Å": "O 2.02, O 2.04, O 2.61, Hf 2.64, Hf 2.77, Hf 2.91", "guest_moves_Å": 2.0, "film's_largest_move_Å": 1.8, "lesser_sites_passed": 2}], "film's_bonds_changed_at_the_end": {"broken": {"Hf–O": 2}, "made": {"Hf–O": 1}}, "lasting_change_in_the_film_eV": 0.2}}, "cell 4": {"search": "7 paths that a learned potential proposed, 419 pulls and 12 bands met 225 sites and 61 converged saddles, in 14,843 force calls, of which the last 4,867 gained little or nothing.", "r²SCAN": {"lowest_site": {"film's_bonds_changed": {"broken": {"Hf–O": 5}, "made": {"Hf–O": 4}}, "neighbours_Å": "O 2.02, O 2.04, Hf 2.71", "guest's_Bader_charge_e": -0.06, "cell's_moment_μB": 0, "highest_filled_level": {"over_the_film's_valence_edge_eV": 0.89, "share_on_the_guest": 0.72}, "film's_strain_energy_eV": 1.25, "atoms_within_3.6_Å_of_the_guest_xyz": "O -1.21 -1.30 -0.96; O 1.20 1.42 0.83; Hf 1.52 0.64 -2.15; Hf -0.22 2.75 0.14; O 0.47 2.33 -1.74; O -1.53 -0.85 2.49; O -0.53 -2.83 1.10; O 1.81 -1.59 -1.99; O -0.15 -0.17 -3.15; O -1.91 2.30 1.12; Hf -2.39 -1.92 0.89; O -3.23 -0.17 0.05; O 1.72 -0.53 2.75; Hf -0.02 -2.25 -2.40; Hf 0.21 -1.97 2.79; Hf 2.16 1.37 2.53"}, "highest_top": {"distance_from_the_lowest_site_Å": 8.9, "film's_bonds_changed_since_then": {"broken": {"Hf–O": 7}, "made": {"Hf–O": 6}}, "neighbours_Å": "O 1.95, O 2.24, Hf 2.54, Hf 2.56", "guest's_Bader_charge_e": -0.1, "cell's_moment_μB": 0, "highest_filled_level": {"over_the_film's_valence_edge_eV": 1.57, "share_on_the_guest": 0.58}, "lowest_empty_level": {"over_the_film's_valence_edge_eV": 4.01, "share_on_the_guest": 0.31}, "film's_strain_energy_eV": 2.77, "atoms_within_3.6_Å_of_the_guest_xyz": "O -0.74 -1.14 1.39; O -0.16 -0.04 -2.23; Hf 0.66 -1.93 -1.50; Hf -1.63 1.93 0.45; O 2.24 1.47 -0.80; O 1.08 -2.74 0.34; O -0.03 2.56 1.52; O 2.43 -0.77 1.55; Hf 0.92 1.69 -2.35; O 0.00 2.95 -0.97; O -3.08 0.48 0.53; Hf 0.86 -1.96 2.38; O 2.43 -1.06 -1.79; O -2.46 1.67 -1.60; O -1.54 -2.86 -1.09; Hf 1.73 2.95 0.54; Hf -2.20 -2.50 1.29"}, "hops": [{"top_eV": 1.71, "neighbours_at_the_top_Å": "O 2.12, O 2.47, Hf 2.82", "next_site_eV": 0.74, "neighbours_there_Å": "O 2.05, O 2.10, Hf 2.85", "guest_moves_Å": 2.2, "film's_largest_move_Å": 0.8, "lesser_sites_passed": 2}, {"top_eV": 2.06, "neighbours_at_the_top_Å": "O 2.08, O 2.23, Hf 2.72", "next_site_eV": 0.51, "neighbours_there_Å": "O 2.05, O 2.06, O 2.59, Hf 2.87", "guest_moves_Å": 4.7, "film's_largest_move_Å": 0.6, "lesser_sites_passed": 4}, {"top_eV": 1.81, "neighbours_at_the_top_Å": "O 1.99, O 2.41, O 2.44, Hf 2.80, Hf 2.90", "next_site_eV": 0.63, "neighbours_there_Å": "O 2.01, O 2.04, Hf 3.25, Hf 3.31", "guest_moves_Å": 3.3, "film's_largest_move_Å": 0.6, "lesser_sites_passed": 1}, {"top_eV": 2.73, "neighbours_at_the_top_Å": "O 2.00, O 2.18, O 2.31, Hf 2.59, Hf 3.45", "next_site_eV": 0.96, "neighbours_there_Å": "O 2.03, O 2.06, O 2.41, Hf 2.67, Hf 2.69", "guest_moves_Å": 4.1, "film's_largest_move_Å": 1.5, "lesser_sites_passed": 7}, {"neighbours_at_the_top_Å": "O 1.95, O 2.24, Hf 2.54, Hf 2.56", "next_site_eV": 0.95, "neighbours_there_Å": "O 1.99, O 2.00, Hf 2.74, Hf 2.89", "guest_moves_Å": 1.9, "film's_largest_move_Å": 1.4, "lesser_sites_passed": 1}, {"top_eV": 2.39, "neighbours_at_the_top_Å": "O 1.97, O 2.23, O 2.48, Hf 2.89, Hf 3.05", "next_site_eV": 2.27, "neighbours_there_Å": "O 1.96, O 2.06, Hf 2.96", "guest_moves_Å": 1.1, "film's_largest_move_Å": 0.5}], "film's_bonds_changed_at_the_end": {"broken": {"Hf–O": 11}, "made": {"Hf–O": 11}}, "lasting_change_in_the_film_eV": 1.75}}}, "doubts": ["Some of these results are doubtful; see the notes after them."], "notes_on_the_results": {"doubts": ["In cell 4 the guest leaves the film damaged, so a lower way probably exists, which may be a collective one."]}, "run_times": ["further relaxations at one charge, in r²SCAN at the searches' cutoff, in our DFT code, 4 runs (109 atoms): 64 to 100 s each on one H100.", "a stretch of the search for hops, in r²SCAN at the searches' cutoff, in our DFT code, 8 runs (109 atoms): 388 to 1,414 s each on one H100.", "searches for saddles and their ends with a learned potential, and not DFT, 8 runs (109 atoms): 215 to 585 s each on one shared H100.", "saddles from proposed paths, in r²SCAN at the searches' cutoff, in our DFT code, 4 runs (109 atoms): 94 to 268 s each on one H100.", "bands that could complete a lower chain, in r²SCAN at the searches' cutoff, in our DFT code, 4 runs (109 atoms): 50 to 82 s each on one H100.", "single points in r²SCAN, with the search for lower states, in our DFT code, 16 runs (108 to 109 atoms): 157 to 1,616 s each on 8 vCPUs (AMD EPYC 9755).", "single points in r²SCAN, then r²SCAN+rVV10, then PBEsol, with the search for lower states, in our DFT code, 10 runs (109 atoms): 288 to 794 s each on 8 vCPUs (AMD EPYC 9755).", "single points in HSE06, then DD-PBE0, with the search for lower states, in our DFT code, 10 runs (109 atoms): 39 to 54 s each on one H100.", "relaxations of the film with the guest taken out, in r²SCAN at the searches' cutoff, in our DFT code, 4 runs (108 atoms): 237 to 618 s each on 4 vCPUs (AMD EPYC 9755)."]}